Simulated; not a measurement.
{"property": "XPS core-level shifts at a defect", "host": "silicon", "formula": "Si", "space_group": "Fd-3m", "defect": "Sb on a site of Si next to a vacancy of Si", "symbol": "Sb_Si–v_Si(-1)", "charge": -1, "series": ["Core-level shifts of Sb in silicon", "Core-level shifts of the host's atoms around a guest on a site of Si next to a vacancy of Si in silicon"], "method": "Every value is calculated by DFT, and not measured, in the plane-wave PAW program VASP 6.6.1. The cell has 216 sites, on a lattice from r²SCAN in our DFT code, with one mean-value k-point, a cutoff of 320 eV and the PAW files Sb_d_GW and Si_GW. The start is the lowest state of this charge in an earlier search of many sites, shapes and spins, in r²SCAN and HSE06. Its relaxation is in the meta-GGA r²SCAN, as a closed shell. That state's bonds, charges and core levels are used to choose at most three atoms, within 5.5 Å of the defect. On that structure, r²SCAN, the screened hybrid HSE06 and the GGA PBEsol give each one's binding energy as the difference of two total energies (ΔSCF), without and with a whole core hole. Its electron leaves the cell, the valence electrons relax, and the atoms and the other core electrons are held. The hole has no spin, and there is no spin–orbit coupling. Such an energy holds a constant of the PAW file, so only its shift is given, from a reference in the same supercell. Our own code aligns each cell with the perfect one by its far atoms' core levels, and takes out the potential of a charged defect's images, as Kumagai and Oba's point charges (Phys. Rev. B 89, 195205) in the crystal's calculated static permittivity. The warm-ups start from neutral atoms' density, which in a charged cell draws a harmless warning from VASP's mixer (BRMIX).", "definitions": "A positive shift is to a higher binding energy. It's that between two peaks of one sample, with one Fermi level, in the limit of few defects. A defect that moves the Fermi level also moves all the peaks together, which isn't counted. A charged defect's own potential is counted, with no screening by free carriers or by a nearby defect of the other sign. The initial-state part is from the Kohn–Sham core level in the ground state, and the screening part is the rest, which is negative where the electrons screen the hole better than at the reference. The final state is the one that an SCF with a closed shell reached, and there are no satellites, widths or intensities. Few atoms lie beside a dilute defect, so a shift doesn't show that its peak could be seen. A small v is a vacancy.", "lab_check": "This method missed its lab check, whose mark was a mean miss of 25%. On 36 shifts of a host's atom with one or two known bonds changed, r²SCAN's mean miss was 0.63 eV, or 56% of the measured shifts' mean size (59% in HSE06 and 52% in PBEsol). Of the 34 that were measured at 0.3 eV or more, it gave 33 the right sign and 1 almost no shift, but it gave the smaller shift of Si–H in silicon the wrong sign. All are lines of O, C, Si, Ge or As, so no metal's line was checked, and none was measured at a lone defect in a bulk crystal. They are of the same bond at a surface, at an interface or in a film, where its strain, screening and charge differ. Our shift was too large in 13 of the 14 where our defect was charged (mostly O–H), and too small in 15 of the 22 where it was neutral. On 6 shifts between two forms of a guest, mostly in heavily doped or implanted samples, r²SCAN's mean miss was 2.55 eV (89%), with every sign right. Most of that miss is from two shifts in SiO₂ between forms of opposite charge, which it made about 2.5 times too large.", "known_error": "In our tests in r²SCAN, a cell about twice as large moved 35 shifts at 16 charged defects by a mean 0.02 eV (1.5% of their mean size) and at most 0.08, and 12 shifts at 6 neutral ones by a mean 0.04 eV (6%) and at most 0.15, at a deep defect in silicon. A cutoff of 600 eV with harder PAW files for the light elements moved 20 shifts by a mean 0.01 eV (0.7%). Like atoms' core levels in the perfect cells differ by up to 0.04 eV, and mostly by under 0.01, so a shift of under 0.1 eV means little. Searching 61 defects again, with three times the random moves, found a lower state at 7 of their 183 stable charges (4%).", "notes": ["In the search for starts, another spin was too close to this closed shell to tell which is lower.", "With one k-point, atoms that should be alike beside a deep defect in silicon can differ in their places and shifts, and the most shifted of them is the one given. ", "In our tests on a few gas molecules, the frozen core of this PAW file for Si made Si 2p shifts about 10% larger than all-electron ΔSCF's in PySCF with bonds to F or Cl, and about 20% with bonds to O."], "lines": [{"line": "Sb 3d", "atom": "Sb1", "which": "the defect's own Sb", "neighbours_in_r²SCAN": "6 Si at 2.82 to 2.83 Å", "against": "the line of Sb_Si(+1) in the same crystal", "note": "With the hole the lowest empty level lies only 0.17 eV in r²SCAN and 0.07 eV in PBEsol above the highest filled one, at this k-point, and the far atoms feel only part of the charge that they do of a hole in the perfect crystal (74% in r²SCAN and 58% in PBEsol). So some charge may have fallen towards that hole, or another final state may lie close by, and this shift is less sure.", "shift_eV": {"r²SCAN": -0.89, "HSE06": -0.77, "PBEsol": -0.86}, "agreement_between_methods": "The three methods agree on the sign. They span 0.12 eV, or 14% of their mean size.", "parts_in_r²SCAN_eV": {"initial_state": -0.72, "screening": -0.17}, "alignment_and_images_included_in_r²SCAN_eV": -0.48, "reference_sites_in_r²SCAN": [{"neighbours": "4 Si at 2.56 Å"}]}, {"line": "Si 2p", "atom": "Si2", "which": "the Si whose bonds the defect changes most, or one of several such, which is on or near a site of its own, 2.3 Å from the nearest part of the defect", "neighbours_in_r²SCAN": "3 Si at 2.34 to 2.39 Å and 1 Sb at 2.83 Å", "against": "the line of Si in the perfect crystal", "note": "With the hole the lowest empty level lies only 0.19 eV in PBEsol above the highest filled one, at this k-point. So some charge may have fallen towards that hole, or another final state may lie close by, and this shift is less sure.", "shift_eV": {"r²SCAN": -0.73, "HSE06": -0.73, "PBEsol": -0.67}, "agreement_between_methods": "The three methods agree on the sign. They span 0.06 eV, or 8% of their mean size.", "parts_in_r²SCAN_eV": {"initial_state": -0.41, "screening": -0.32}, "alignment_and_images_included_in_r²SCAN_eV": -0.24, "reference_sites_in_r²SCAN": [{"neighbours": "4 Si at 2.36 Å"}]}], "structure_in_r²SCAN": {"shape": "One Sb lies between the sites, with 6 Si at 2.82 to 2.83 Å. A 4-fold site of Si is empty, 1.18 Å from the Sb. A 4-fold site of Si is empty, 1.18 Å from the Sb. The two empty sites are 2.36 Å apart.", "largest_force_eV_per_Å": 0.02, "triplet_above_the_closed_shell_at_this_structure_and_k_point_eV": 0.26, "nearest_and_most_shifted_atoms": {"columns": "atom, x, y and z (Å from the defect's middle), and initial-state shift (eV; Sb 3d and Si 2p) from its own site in the perfect crystal, or for one of the defect's own atoms from its reference", "rows": ["Sb1 0.000 0.000 0.000 -0.72", "Si2 -1.928 -0.752 1.928 -0.41", "Si3 1.928 0.752 -1.928 -0.41", "Si4 1.923 -1.918 0.770 -0.34", "Si5 -0.770 -1.919 -1.923 -0.34", "Si6 0.770 1.919 1.923 -0.34", "Si7 -1.923 1.919 -0.770 -0.34", "Si8 -3.304 3.301 0.631 -0.09", "Si9 3.304 -3.301 -0.631 -0.09", "Si10 -0.631 3.301 3.304 -0.09", "Si11 0.631 -3.301 -3.304 -0.09", "Si12 3.310 -0.630 -3.310 -0.13", "Si13 -3.310 0.630 3.310 -0.14", "Si14 -0.694 -2.074 3.420 -0.38", "Si15 -3.420 -2.074 0.694 -0.38", "Si16 3.420 2.074 -0.694 -0.38", "Si17 0.694 2.074 -3.420 -0.38", "Si18 -2.081 -0.691 -3.424 -0.37", "Si19 -3.424 0.690 -2.081 -0.37"]}, "references": {"Sb_Si(+1)": "One Sb lies on a 4-fold site of Si, with 4 Si at 2.56 Å."}, "primitive_cell_Å": ["0.0000 2.7221 -2.7221", "-2.7221 -2.7221 0.0000", "0.0000 2.7221 2.7221"], "supercell_matrix": [[-3, -6, -3], [-3, 0, 3], [-3, 0, -3]], "nearest_image_Å": 16.3}, "run_times": ["r²SCAN relaxation in VASP, with core levels and a triplet's single point, 2 runs (215 to 216 atoms): 856 to 1,178 s each on 16 vCPUs (Intel Xeon).", "r²SCAN relaxation of the perfect cell in VASP, with core levels and Bader charges (216 atoms): 466 s on 16 vCPUs (AMD EPYC).", "r²SCAN single point in VASP, and its Bader charges in critic2 (216 atoms): 447 s on 16 vCPUs (Intel Xeon).", "r²SCAN single points without a core hole and with each, in VASP, from a semilocal warm-up, 3 runs (215 to 216 atoms): 488 to 613 s each on 16 vCPUs (AMD EPYC, Intel Xeon).", "HSE06 single point without a core hole, in VASP, from a semilocal warm-up, 3 runs (215 to 216 atoms): 1,251 to 2,013 s each on 16 vCPUs (AMD EPYC, Intel Xeon).", "HSE06 single point with a core hole, in VASP, from a semilocal warm-up, 4 runs (215 to 216 atoms): 870 to 2,431 s each on 16 vCPUs (AMD EPYC, Intel Xeon).", "PBEsol single points without a core hole and with each, in VASP, from a semilocal warm-up, 3 runs (215 to 216 atoms): 297 to 688 s each on 16 vCPUs (AMD EPYC).", "PBEsol single point without a core hole, in VASP, from a semilocal warm-up (216 atoms): 156 s on 16 vCPUs (AMD EPYC)."]}